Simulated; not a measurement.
{"formula": "Ba2Pr2Co4O11", "space_group": "P2/m", "property": "magnetic ground state among collinear orders", "method": {"name": "r²SCAN+U (U = 2.3 eV on Co)", "program": "our DFT code", "known_error": "On oxides and halides with a U in our tests, it told rightly whether a magnet has a net moment or is an antiferromagnet in 158 of 184, missed measured ordered moments by 0.3 μB on average, and gave an order to 10 of 11 that really have none. Its competing phases and elements may have used one too. Put on one zero, their energies agreed within 0.13 meV per atom in nine of ten, but about one magnetic run in fifty ended in another state."}, "notes": ["The moments are spins alone, and a site's is that within a sphere whose radius is about 0.4 of its atom's shortest bond.", "A label such as Co1 counts that element's sites, in the structure's order.", "Pr is calculated as trivalent, with its 4f electrons held in the core, so their moment and levels are left out. Its PAW file is pslibrary's, regenerated with an added f projector that was set by agreement with VASP.", "With a U, an order of the d orbitals can distort a crystal far more than it really does."], "caution": "Some of these results are doubtful; see the notes after them.", "structure": {"cell": {"a": 7.7, "b": 3.946, "c": 7.895, "beta": 90.15}, "sites": [["Ba", "2m", 0.0002, 0, 0.7514], ["Pr", "2m", 0.4984, 0, 0.7692], ["Co", "2n", 0.2506, 0.5, 0.001], ["Co", "2n", 0.2519, 0.5, 0.4991], ["O", "1b", 0, 0.5, 0], ["O", "1e", 0.5, 0.5, 0], ["O", "1f", 0, 0.5, 0.5], ["O", "2m", 0.2671, 0, 0.9998], ["O", "2m", 0.3002, 0, 0.5009], ["O", "2n", 0.2917, 0.5, 0.7271], ["O", "2n", 0.2965, 0.5, 0.2736]], "relaxed_in": "r²SCAN+U (U = 2.3 eV on Co)", "starting_structure": "a calculated one from the Open Quantum Materials Database"}, "values": {"magnetic_order_without_4f_moments": "antiferromagnetic", "kind_of_order_is_decided_in_this_method": true, "net_moment_without_4f_moments_μB_per_formula_unit": 0.0, "site_moments_without_4f_moments_μB": {"Co1": [2.2, -2.2], "Co2": [2.61, -2.61], "O2": [0.04, -0.04], "O4": [0.03, -0.03], "O5": [0.05, -0.05], "O6": [0.13, -0.13], "O7": [0.16, -0.16]}, "list_of_orders": [{"order": "the ground state's order (spins opposed in all of the Co–Co pairs at 3.82 Å, none at 3.85 Å, none at 3.87 Å, all at 3.90 Å and 1/4 at 3.95 Å)", "energy_meV_per_magnetic_atom": -71}, {"order": "spins opposed in none of the Co–Co pairs at 3.82 Å, none at 3.85 Å, all at 3.87 Å, all at 3.90 Å and half at 3.95 Å", "energy_meV_per_magnetic_atom": -48}, {"order": "spins opposed in none of the Co–Co pairs at 3.82 Å, none at 3.85 Å, all at 3.87 Å, all at 3.90 Å and 1/4 at 3.95 Å", "energy_meV_per_magnetic_atom": -44}, {"order": "spins opposed in none of the Co–Co pairs at 3.82 Å, none at 3.85 Å, all at 3.87 Å, all at 3.90 Å and none at 3.95 Å", "energy_meV_per_magnetic_atom": -39}, {"order": "parallel spins", "energy_meV_per_magnetic_atom": 0}, {"order": "spins opposed in all of the Co–Co pairs at 3.82 Å, all at 3.85 Å, all at 3.87 Å, all at 3.90 Å and all at 3.95 Å", "energy_meV_per_magnetic_atom": 51}]}, "ground_state": {"method": "r²SCAN+U", "program": "our DFT code", "energy_above_hull_meV_per_atom": 15}, "notes_on_the_results": {"notes": ["By their coarse meshes of k-points, the list's energies can be several meV off.", "The crystal's structure is within 0.1 Å of space group Pmmm.", "The crystal's relaxation began in space group Pmmm with 19 atoms in the primitive cell, and didn't keep that symmetry.", "Another structure of this formula, one from the Materials Project in space group I4/mmm, lies 9 meV per atom below the crystal.", "Spins are opposed in all of the Co2–Co2 pairs at 3.82 Å and in none of the Co1–Co1 pairs at 3.84 Å. The pairs that O bridges at over 140° are Co–O–Co at 3.84 to 3.96 Å (162 to 180°), all parallel; Co–O–Co at 3.88 Å (180°), all opposed; and Co–O–Co at 3.94 Å (159 to 173°), 1/3 opposed.", "This is the lowest state found from 33 collinear starts. The list's distances and energies, per Co, are from rougher runs with fewer k-points, on the structure relaxed from parallel spins. With the two compared states relaxed and with the full k-points, this state lies 75 meV per Co below parallel spins. The list leaves out further states, from −39 up.", "The electrons with a U may settle in several states, and this is the lowest that a search found in this cell. The orbitals with a U have less symmetry than the starting structure, and the atoms were free to follow.", "The crystal comes out as a metal with its U, which suits insulators: a U favours moments, and an order of charges or orbitals that would open a gap can be missed."]}}